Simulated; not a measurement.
{"formula": "Sr3Ag4Ge2", "space_group": "C2/m", "property": "orbital make-up of the electronic states", "method": {"name": "r²SCAN, with Löwdin's projections of the states", "program": "our DFT code", "known_error": "In our tests on 61 crystals, our DFT code and VASP agreed within 0.05 eV on a centre and 1 point on a share nine times in ten, but another choice of orbitals often changes a share by 10 to 60% of itself, and typically moves a centre by 0.1 eV, or by 0.3 for an early metal's d and 0.7 for a metal's p."}, "notes": ["Our DFT code projects the states on free atoms' orbitals, made orthogonal by Löwdin's method, and our own script averages over energy, so counts and shares are approximate.", "A shell's centre is the mean energy of the middle 80% of its filled states, over all its element's atoms, and its marks are the means around their 10% and 90% points. Its count includes its share of the bonds, so a formally empty shell has one too.", "Energies are from the Fermi level, and states are counted down to −12 eV, or −17 for Ge 4s and Ge 4p. A shell may have gaps between its marks, so its centre is a mean and needn't be a level. Weight in a distant band can pull a mark far out, and the centre too.", "Densities of states are of both spins, and are converged to about 5%, except beside narrow peaks and in dips. Those at the Fermi level are averaged over about 0.1 eV, so beside a steep edge they take in its tail.", "The rest of the states lies in shells that aren't named, such as most elements' outer s, or in no orbital, as between the atoms. Most metals' empty p shells aren't projected on, so their neighbours' counts and shares take in part of that weight.", "The empty d shell of Sr is projected on for the shares, and not for the counts.", "The d shell of Sr is wide enough to take in part of the neighbours' states, so its weight at the Fermi level can be too high."], "structure": {"cell": {"a": 11.669, "b": 4.6, "c": 9.026, "beta": 102.74}, "sites": [["Sr", "2a", 0, 0, 0], ["Sr", "4i", 0.3288, 0, 0.3387], ["Ag", "4i", 0.0543, 0, 0.3788], ["Ag", "4i", 0.2842, 0, 0.9355], ["Ge", "4i", 0.4008, 0, 0.7189]], "relaxed_in": "r²SCAN", "starting_structure": "a calculated one from the Alexandria database"}, "values": {"filled_shells": {"Ag 4d": {"electrons_per_atom": 9.9, "centre_eV": -4.83, "lower_mark_eV": -5.5, "upper_mark_eV": -4.1}, "Ge 4s": {"electrons_per_atom": 1.7, "centre_eV": -8.06, "lower_mark_eV": -8.8, "upper_mark_eV": -3.0}, "Ge 4p": {"electrons_per_atom": 3.8, "centre_eV": -1.61, "lower_mark_eV": -4.8, "upper_mark_eV": -0.2}}, "states_at_the_fermi_level_per_eV_per_atom": 0.47, "mean_states_per_eV_per_atom_in_ranges_from_the_fermi_level": {"−1.5 to 0 eV": 0.52, "−0.3 to 0 eV": 0.65, "0 to 0.3 eV": 0.33, "0 to 1.5 eV": 0.36}, "shares_at_the_fermi_level_percent": {"Ge 4p": 50, "Sr 4d": 27, "Ag 4d": 7, "Ge 4s": 1, "the rest": 16}, "states_at_the_fermi_level_per_eV_per_atom_of_its_element": {"Sr 4d": 0.38, "Ag 4d": 0.07, "Ge 4s": 0.022, "Ge 4p": 1.06}}, "ground_state": {"method": "r²SCAN", "program": "our DFT code", "energy_above_hull_meV_per_atom": 45, "magnetic_order": "none"}, "notes_on_the_results": {"notes": ["Within 1.5 eV of the Fermi level the density of states, per eV and atom and averaged over about 0.1 eV, is highest (0.76) at −0.50 eV. It stays above half of that from −0.93 to +0.08 eV. Within 1.5 eV of the Fermi level it is lowest (0.26) at +0.50 eV."]}, "run_times": {"this_property": ["Our DFT code, r²SCAN single point with density of states, 2 runs (9 atoms, 256 k-points, 2,048-point k-mesh for the density of states): 33 to 54 s each on 16 vCPUs (AMD EPYC).", "Of these, the runs added for the analysis of the shells (methods run: r²SCAN) used 14 vCPU-minutes.", "Of these, the runs added for the analysis of the Fermi level (methods run: r²SCAN) used 8.8 vCPU-minutes.", "A calculation may also rest on runs that weren't added for it."]}}